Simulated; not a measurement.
{"formula": "LiAl(SeO4)2", "space_group": "C2/m", "property": "refractive index and optical absorption", "method": {"name": "r²SCAN by independent particles, moved to HSE06's gap, without excitons, local fields, phonons or spin–orbit coupling", "program": "dft", "known_error": "In our tests on 54 crystals with direct gaps over 1.2 eV, it missed the refractive index measured below the gap by 3% on average, while Abbe numbers were about a quarter too high, and absorption near the edge was often only half the measured."}, "notes": ["The remaining notes are on the crystal's structure and ground state.", "The gap in r²SCAN is typically 20 to 30% too narrow, by our tests."], "values": {"refractive_index_at_long_wavelengths": 1.73, "electronic_permittivity": 2.99, "refractive_index_at_589_nm": 1.75, "refractive_index_at_589_nm_by_polarisation": {"at 14° from a": 1.74, "along b": 1.74, "at 16° from c": 1.77}, "birefringence_at_long_wavelengths": 0.038, "birefringence_at_589_nm": 0.039, "abbe_number": 54, "onset_of_direct_absorption_at_1_per_μm_eV": 5.8, "onset_above_band_gap_eV": 0.58, "onset_of_direct_absorption_at_10_per_μm_eV": 6.58, "direct_absorption_at_589_nm_per_μm": 0, "efficiency_of_an_ideal_solar_cell_0.5_μm_thick_by_direct_absorption_percent": 0.0}, "structure": {"cell": {"a": 8.01, "b": 5.315, "c": 6.523, "beta": 92.52}, "sites": [["Li", "2a", 0, 0, 0], ["Al", "2c", 0, 0, 0.5], ["Se", "4i", 0.3464, 0, 0.2666], ["O", "4i", 0.2287, 0, 0.467], ["O", "4i", 0.2461, 0, 0.049], ["O", "8j", 0.0291, 0.249, 0.7142]], "relaxed_in": "r²SCAN", "starting_structure": "a calculated one, made by putting other elements into a structure from the Materials Project or the Crystallography Open Database and relaxing it with the learned potential PET-OMat"}, "ground_state": {"method": "r²SCAN", "program": "dft", "energy_above_hull_meV_per_atom": 10, "magnetic_order": "none"}, "notes_on_the_results": {"notes": ["Every transition is moved up by 1.31 eV, which makes the least direct gap 5.32 eV, as in HSE06. The band gap in HSE06 is 5.21 eV, and without phonons nothing is absorbed between the two.", "The transition across r²SCAN's least direct gap, at Γ, is weak: its Kane energy 2|p|²/m is 0.26 eV, as a mean over polarisations. The first transition at that point whose mean Kane energy is 1 eV or more lies 1.12 eV higher.", "Direct absorption that is under 1 per μm, but can still matter in a thick piece, begins at the least direct gap of 5.32 eV.", "Some polarisation reaches 1 per μm at 5.40 eV, and at 6.53 eV all of them do, a spread of 1.13 eV. The first polarisation lies along b and the last at 37° from a, 90° apart.", "Up to 12 eV, the mean ε₂, smoothed by 0.1 eV, has peaks of 2.1 at 7.7 eV and 4.5 at 10.3 eV.", "The onsets share the error of HSE06's gap. In our tests on crystals other than halides to which it gave 4 to 6 eV, HSE06 missed 14 measured band gaps by 0.4 eV on average, nearly always too narrow, and 28 edges of absorption by as much, either way."]}, "run_times": {"this_property": ["HSE06 single point with band energies (12 atoms, 48 k-points, bands at 3 k-points): 12 s on 16 vCPUs (Intel Xeon).", "r²SCAN single point with independent-particle optics (12 atoms, 147 k-points, 76 bands, k·p interpolation between the k-points): 47 s on 4 vCPUs (Intel Xeon).", "r²SCAN single point with independent-particle optics (12 atoms, 147 k-points, 1 k-point for the optics, 20 empty bands): 22 s on 4 vCPUs (Intel Xeon).", "Together these used 7.8 vCPU-minutes."]}}